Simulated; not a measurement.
{"material": "amorphous Ge₀.₉Al₀.₁O₁.₉₅ on 4H-SiC", "family": "amorphous insulators on GaN and silicon carbide", "design": {"channel": "4H-SiC", "host": "Ge", "guest": "Al", "share": 0.1, "nitrogen": 0}, "what": "one periodic stack of amorphous Ge₀.₉Al₀.₁O₁.₉₅ and 4H-SiC(0001), with two interfaces", "formula": "Al4C120Ge33H24O84Si120", "method": "Quenched from the melt with the learned potential PET-MAD, and partly relaxed in r²SCAN with the channel's inner planes held. The barriers use this stack's line-up, HSE06 edges for the channel, and dielectric-dependent PBE0 edges for the vibrating glass. The channel is two mirrored halves, whose backs are capped with hydrogen and face each other across a gap.", "check_against_measurements": {"summary": "Barriers for holes were compared with 18 photoemission values from three groups, mostly of simple oxides on GaN. A change of insulator within one group's values was 0.63 eV off, against 1.03 eV for predicting no change, but among the metal oxides alone it was hardly better than predicting no change. Barriers for electrons failed the same check (1.6 eV off, no better than no change), and oxynitrides, the interface's own dipole and the other properties are unchecked.", "properties": {"barrier for holes": {"bar": "missed, with an error in a change of 0.63 eV, where 0.5 was allowed and predicting no change gives 1.03", "least_change_taken_as_resolved": "0.65 eV"}}, "failed": {"barrier for electrons": "an error in a change of 1.63 eV, against a bar of 0.50 and 1.60 for predicting no change"}}, "caveats": ["The hybrid's gaps of these glasses can miss those of real films by about 2 eV either way. Silica's is 9.9 eV against a measured 8.9 (Afanas'ev and Stesmans, 2000), and MgO's barriers on GaN are 2.3 eV for holes and 0.1 for electrons, against a measured 1.2 and 2.8 (Supardan and colleagues, 2019)."], "caution": "Some of these results are doubtful; see the notes after them.", "quench_ps": 13.8, "barriers_ev": {"electrons": 0.583, "holes": 3.034}, "r2scan_gap_at_one_k_point_ev": 1.48, "largest_force_left_ev_angstrom": 0.071, "structure_from_learned_potential": {"lattice_angstrom": [[9.228, 5.328, 0.0], [-9.228, 5.328, 0.0], [0.0, 0.0, 46.919]], "sites_fractional": [["Si", 0.0013, 0.5013, 0.5825], ["Si", 0.1669, 0.8343, 0.583], ["Si", 0.9991, 0.9984, 0.5838], ["Si", 0.1652, 0.3345, 0.5827], ["Si", 0.3351, 0.6668, 0.5827], ["Si", 0.3372, 0.1727, 0.5845], ["Si", 0.4993, 0.4981, 0.5841], ["Si", 0.6691, 0.8323, 0.5846], ["Si", 0.4956, 0.0023, 0.5852], ["Si", 0.6729, 0.3377, 0.5849], ["Si", 0.8343, 0.669, 0.584], ["Si", 0.8312, 0.1639, 0.5848], ["C", 0.1689, 0.668, 0.5698], ["C", 0.3329, 0.0035, 0.5707], ["C", 0.1673, 0.1674, 0.5716], ["C", 0.3342, 0.5002, 0.5699], ["C", 0.5022, 0.8363, 0.5723], ["C", 0.5041, 0.335, 0.5708], ["C", 0.6655, 0.6656, 0.5708], ["C", 0.8329, 0.9993, 0.5706], ["C", 0.6653, 0.1665, 0.5719], ["C", 0.8357, 0.5033, 0.5708], ["C", 0.0005, 0.8334, 0.57], ["C", 0.9968, 0.3313, 0.5702], ["Si", 0.167, 0.6668, 0.5299], ["Si", 0.3335, 0.0011, 0.5305], ["Si", 0.1667, 0.1665, 0.5307], ["Si", 0.3336, 0.5001, 0.53], ["Si", 0.5007, 0.8341, 0.5308], ["Si", 0.5009, 0.3335, 0.5306], ["Si", 0.6663, 0.6664, 0.5305], ["Si", 0.8331, 0.9998, 0.5305], ["Si", 0.6661, 0.1665, 0.531], ["Si", 0.8334, 0.5006, 0.5304], ["Si", 0.9998, 0.8332, 0.5302], ["Si", 0.999, 0.3325, 0.5302], ["C", 0.1667, 0.5, 0.5171], ["C", 0.3333, 0.8333, 0.5171], ["C", 0.1667, 1.0, 0.5171], ["C", 0.3333, 0.3333, 0.5171], ["C", 0.5, 0.6667, 0.5171], ["C", 0.5, 0.1667, 0.5171], ["C", 0.6667, 0.5, 0.5171], ["C", 0.8333, 0.8333, 0.5171], ["C", 0.6667, 1.0, 0.5171], ["C", 0.8333, 0.3333, 0.5171], ["C", 0.0, 0.6667, 0.5171], ["C", 0.0, 0.1667, 0.5171], ["Si", 0.1667, 0.5, 0.4767], ["Si", 0.3333, 0.8333, 0.4767], ["Si", 0.1667, 1.0, 0.4767], ["Si", 0.3333, 0.3333, 0.4767], ["Si", 0.5, 0.6667, 0.4767], ["Si", 0.5, 0.1667, 0.4767], ["Si", 0.6667, 0.5, 0.4767], ["Si", 0.8333, 0.8333, 0.4767], ["Si", 0.6667, 1.0, 0.4767], ["Si", 0.8333, 0.3333, 0.4767], ["Si", 0.0, 0.6667, 0.4767], ["Si", 0.0, 0.1667, 0.4767], ["C", 0.1667, 0.6667, 0.4633], ["C", 0.3333, 0.0, 0.4633], ["C", 0.1667, 0.1667, 0.4633], ["C", 0.3333, 0.5, 0.4633], ["C", 0.5, 0.8333, 0.4633], ["C", 0.5, 0.3333, 0.4633], ["C", 0.6667, 0.6667, 0.4633], ["C", 0.8333, 0.0, 0.4633], ["C", 0.6667, 0.1667, 0.4633], ["C", 0.8333, 0.5, 0.4633], ["C", 0.0, 0.8333, 0.4633], ["C", 0.0, 0.3333, 0.4633], ["Si", 0.1667, 0.6667, 0.4231], ["Si", 0.3333, 0.0, 0.4231], ["Si", 0.1667, 0.1667, 0.4231], ["Si", 0.3333, 0.5, 0.4231], ["Si", 0.5, 0.8333, 0.4231], ["Si", 0.5, 0.3333, 0.4231], ["Si", 0.6667, 0.6667, 0.4231], ["Si", 0.8333, 0.0, 0.4231], ["Si", 0.6667, 0.1667, 0.4231], ["Si", 0.8333, 0.5, 0.4231], ["Si", 0.0, 0.8333, 0.4231], ["Si", 0.0, 0.3333, 0.4231], ["C", 1.0, 0.5, 0.4098], ["C", 0.1667, 0.8333, 0.4098], ["C", 0.0, 0.0, 0.4098], ["C", 0.1667, 0.3333, 0.4098], ["C", 0.3333, 0.6667, 0.4098], ["C", 0.3333, 0.1667, 0.4098], ["C", 0.5, 0.5, 0.4098], ["C", 0.6667, 0.8333, 0.4098], ["C", 0.5, 1.0, 0.4098], ["C", 0.6667, 0.3333, 0.4098], ["C", 0.8333, 0.6667, 0.4098], ["C", 0.8333, 0.1667, 0.4098], ["Si", 1.0, 0.5, 0.3694], ["Si", 0.1667, 0.8333, 0.3694], ["Si", 0.0, 0.0, 0.3694], ["Si", 0.1667, 0.3333, 0.3694], ["Si", 0.3333, 0.6667, 0.3694], ["Si", 0.3333, 0.1667, 0.3694], ["Si", 0.5, 0.5, 0.3694], ["Si", 0.6667, 0.8333, 0.3694], ["Si", 0.5, 1.0, 0.3694], ["Si", 0.6667, 0.3333, 0.3694], ["Si", 0.8333, 0.6667, 0.3694], ["Si", 0.8333, 0.1667, 0.3694], ["C", 0.1667, 0.6667, 0.356], ["C", 0.3333, 0.0, 0.356], ["C", 0.1667, 0.1667, 0.356], ["C", 0.3333, 0.5, 0.356], ["C", 0.5, 0.8333, 0.356], ["C", 0.5, 0.3333, 0.356], ["C", 0.6667, 0.6667, 0.356], ["C", 0.8333, 0.0, 0.356], ["C", 0.6667, 0.1667, 0.356], ["C", 0.8333, 0.5, 0.356], ["C", 0.0, 0.8333, 0.356], ["C", 0.0, 0.3333, 0.356], ["H", 0.1667, 0.6667, 0.3332], ["H", 0.3333, 0.0, 0.3332], ["H", 0.1667, 0.1667, 0.3332], ["H", 0.3333, 0.5, 0.3332], ["H", 0.5, 0.8333, 0.3332], ["H", 0.5, 0.3333, 0.3332], ["H", 0.6667, 0.6667, 0.3332], ["H", 0.8333, 0.0, 0.3332], ["H", 0.6667, 0.1667, 0.3332], ["H", 0.8333, 0.5, 0.3332], ["H", 0.0, 0.8333, 0.3332], ["H", 0.0, 0.3333, 0.3332], ["Si", 0.9981, 0.4981, 0.0014], ["Si", 0.1705, 0.843, 0.0002], ["Si", 0.9979, 0.0028, 0.9986], ["Si", 0.1699, 0.3372, 0.9992], ["Si", 0.3312, 0.67, 0.9974], ["Si", 0.3397, 0.1727, 0.9988], ["Si", 0.5074, 0.5101, 0.9995], ["Si", 0.6701, 0.8352, 0.0002], ["Si", 0.5043, 0.0038, 0.0002], ["Si", 0.6669, 0.3401, 0.9993], ["Si", 0.8461, 0.6725, 0.9987], ["Si", 0.8376, 0.1712, 0.0008], ["C", 0.1661, 0.67, 0.0124], ["C", 0.3381, 0.0055, 0.0134], ["C", 0.1691, 0.1692, 0.0117], ["C", 0.3363, 0.5051, 0.012], ["C", 0.5007, 0.8332, 0.0125], ["C", 0.5019, 0.3401, 0.0133], ["C", 0.6759, 0.6719, 0.0128], ["C", 0.8324, 0.0032, 0.0137], ["C", 0.6711, 0.1733, 0.0128], ["C", 0.8345, 0.5029, 0.0135], ["C", 0.0033, 0.8395, 0.0135], ["C", 0.0036, 0.3349, 0.0143], ["Si", 0.1669, 0.6674, 0.0532], ["Si", 0.3339, 0.0011, 0.0535], ["Si", 0.1672, 0.167, 0.0528], ["Si", 0.3338, 0.5009, 0.0529], ["Si", 0.4997, 0.8327, 0.0532], ["Si", 0.5001, 0.3345, 0.0534], ["Si", 0.6687, 0.6675, 0.0534], ["Si", 0.8329, 0.0004, 0.0537], ["Si", 0.6675, 0.168, 0.0534], ["Si", 0.8331, 0.5006, 0.0536], ["Si", 0.0002, 0.8343, 0.0535], ["Si", 0.0006, 0.3332, 0.0541], ["C", 0.1667, 0.5, 0.067], ["C", 0.3333, 0.8333, 0.067], ["C", 0.1667, 1.0, 0.067], ["C", 0.3333, 0.3333, 0.067], ["C", 0.5, 0.6667, 0.067], ["C", 0.5, 0.1667, 0.067], ["C", 0.6667, 0.5, 0.067], ["C", 0.8333, 0.8333, 0.067], ["C", 0.6667, 1.0, 0.067], ["C", 0.8333, 0.3333, 0.067], ["C", 0.0, 0.6667, 0.067], ["C", 0.0, 0.1667, 0.067], ["Si", 0.1667, 0.5, 0.1073], ["Si", 0.3333, 0.8333, 0.1073], ["Si", 0.1667, 1.0, 0.1073], ["Si", 0.3333, 0.3333, 0.1073], ["Si", 0.5, 0.6667, 0.1073], ["Si", 0.5, 0.1667, 0.1073], ["Si", 0.6667, 0.5, 0.1073], ["Si", 0.8333, 0.8333, 0.1073], ["Si", 0.6667, 1.0, 0.1073], ["Si", 0.8333, 0.3333, 0.1073], ["Si", 0.0, 0.6667, 0.1073], ["Si", 0.0, 0.1667, 0.1073], ["C", 0.1667, 0.6667, 0.1208], ["C", 0.3333, 0.0, 0.1208], ["C", 0.1667, 0.1667, 0.1208], ["C", 0.3333, 0.5, 0.1208], ["C", 0.5, 0.8333, 0.1208], ["C", 0.5, 0.3333, 0.1208], ["C", 0.6667, 0.6667, 0.1208], ["C", 0.8333, 0.0, 0.1208], ["C", 0.6667, 0.1667, 0.1208], ["C", 0.8333, 0.5, 0.1208], ["C", 0.0, 0.8333, 0.1208], ["C", 0.0, 0.3333, 0.1208], ["Si", 0.1667, 0.6667, 0.161], ["Si", 0.3333, 0.0, 0.161], ["Si", 0.1667, 0.1667, 0.161], ["Si", 0.3333, 0.5, 0.161], ["Si", 0.5, 0.8333, 0.161], ["Si", 0.5, 0.3333, 0.161], ["Si", 0.6667, 0.6667, 0.161], ["Si", 0.8333, 0.0, 0.161], ["Si", 0.6667, 0.1667, 0.161], ["Si", 0.8333, 0.5, 0.161], ["Si", 0.0, 0.8333, 0.161], ["Si", 0.0, 0.3333, 0.161], ["C", 1.0, 0.5, 0.1743], ["C", 0.1667, 0.8333, 0.1743], ["C", 0.0, 0.0, 0.1743], ["C", 0.1667, 0.3333, 0.1743], ["C", 0.3333, 0.6667, 0.1743], ["C", 0.3333, 0.1667, 0.1743], ["C", 0.5, 0.5, 0.1743], ["C", 0.6667, 0.8333, 0.1743], ["C", 0.5, 1.0, 0.1743], ["C", 0.6667, 0.3333, 0.1743], ["C", 0.8333, 0.6667, 0.1743], ["C", 0.8333, 0.1667, 0.1743], ["Si", 1.0, 0.5, 0.2147], ["Si", 0.1667, 0.8333, 0.2147], ["Si", 0.0, 0.0, 0.2147], ["Si", 0.1667, 0.3333, 0.2147], ["Si", 0.3333, 0.6667, 0.2147], ["Si", 0.3333, 0.1667, 0.2147], ["Si", 0.5, 0.5, 0.2147], ["Si", 0.6667, 0.8333, 0.2147], ["Si", 0.5, 1.0, 0.2147], ["Si", 0.6667, 0.3333, 0.2147], ["Si", 0.8333, 0.6667, 0.2147], ["Si", 0.8333, 0.1667, 0.2147], ["C", 0.1667, 0.6667, 0.2281], ["C", 0.3333, 0.0, 0.2281], ["C", 0.1667, 0.1667, 0.2281], ["C", 0.3333, 0.5, 0.2281], ["C", 0.5, 0.8333, 0.2281], ["C", 0.5, 0.3333, 0.2281], ["C", 0.6667, 0.6667, 0.2281], ["C", 0.8333, 0.0, 0.2281], ["C", 0.6667, 0.1667, 0.2281], ["C", 0.8333, 0.5, 0.2281], ["C", 0.0, 0.8333, 0.2281], ["C", 0.0, 0.3333, 0.2281], ["H", 0.1667, 0.6667, 0.2509], ["H", 0.3333, 0.0, 0.2509], ["H", 0.1667, 0.1667, 0.2509], ["H", 0.3333, 0.5, 0.2509], ["H", 0.5, 0.8333, 0.2509], ["H", 0.5, 0.3333, 0.2509], ["H", 0.6667, 0.6667, 0.2509], ["H", 0.8333, 0.0, 0.2509], ["H", 0.6667, 0.1667, 0.2509], ["H", 0.8333, 0.5, 0.2509], ["H", 0.0, 0.8333, 0.2509], ["H", 0.0, 0.3333, 0.2509], ["O", 0.997, 0.3403, 0.9123], ["O", 0.0137, 0.5042, 0.6175], ["Ge", 0.3541, 0.007, 0.7982], ["O", 0.0375, 0.9511, 0.8627], ["O", 0.5598, 0.3605, 0.6665], ["Ge", 0.248, 0.3221, 0.8026], ["Ge", 0.1313, 0.4189, 0.8845], ["O", 0.9298, 0.0246, 0.9119], ["O", 0.2451, 0.014, 0.6651], ["O", 0.8992, 0.1208, 0.7252], ["Ge", 0.103, 0.5444, 0.8249], ["O", 0.16, 0.5005, 0.6681], ["O", 0.3737, 0.8801, 0.9166], ["O", 0.4567, 0.0154, 0.8282], ["Ge", 0.8445, 0.8337, 0.6364], ["Ge", 0.7769, 0.1032, 0.751], ["Al", 0.3514, 0.2847, 0.8911], ["Ge", 0.921, 0.4525, 0.7655], ["O", 0.5116, 0.0093, 0.9665], ["O", 0.4678, 0.6368, 0.6719], ["O", 0.3276, 0.6557, 0.6183], ["O", 0.8585, 0.1765, 0.9642], ["O", 0.7331, 0.8459, 0.7189], ["O", 0.5121, 0.8566, 0.8671], ["O", 0.0702, 0.5019, 0.7879], ["O", 0.6049, 0.0372, 0.7349], ["Ge", 0.8637, 0.861, 0.8962], ["O", 0.4095, 0.6483, 0.7672], ["Ge", 0.5081, 0.2772, 0.9412], ["O", 0.5085, 0.5285, 0.7262], ["O", 0.2151, 0.3193, 0.8805], ["O", 0.3387, 0.8151, 0.6637], ["Ge", 0.4864, 0.7939, 0.6582], ["O", 0.435, 0.3826, 0.8071], ["Ge", 0.4229, 0.3397, 0.6434], ["O", 0.9862, 0.9847, 0.6183], ["O", 0.0133, 0.8206, 0.9093], ["O", 0.4742, 0.9982, 0.6205], ["O", 0.6799, 0.826, 0.62], ["O", 0.4547, 0.2909, 0.8611], ["O", 0.2981, 0.3365, 0.6678], ["Ge", 0.4436, 0.0205, 0.7474], ["O", 0.323, 0.67, 0.963], ["Ge", 0.5414, 0.0147, 0.9297], ["Ge", 0.0074, 0.3462, 0.9487], ["Ge", 0.3559, 0.4937, 0.7474], ["O", 0.7081, 0.5503, 0.8328], ["O", 0.4503, 0.1488, 0.773], ["O", 0.4673, 0.6808, 0.918], ["O", 0.0645, 0.003, 0.712], ["Ge", 0.3028, 0.6951, 0.9245], ["O", 0.8373, 0.5488, 0.7787], ["O", 0.5255, 0.5325, 0.9648], ["O", 0.2224, 0.8443, 0.8684], ["Ge", 0.301, 0.4843, 0.6846], ["O", 0.6818, 0.8349, 0.9644], ["O", 0.2481, 0.6019, 0.8904], ["O", 0.1081, 0.6461, 0.9267], ["Ge", 0.5234, 0.4398, 0.8402], ["O", 0.1827, 0.9583, 0.8084], ["O", 0.2887, 0.7167, 0.8251], ["O", 0.0986, 0.7558, 0.6992], ["O", 0.0077, 0.6446, 0.8298], ["Ge", 0.8953, 0.9825, 0.7008], ["O", 0.8346, 0.6809, 0.6188], ["Al", 0.0599, 0.9906, 0.8257], ["Ge", 0.5838, 0.7483, 0.858], ["O", 0.2428, 0.4775, 0.7187], ["O", 0.8576, 0.831, 0.6723], ["O", 0.8127, 0.2649, 0.7676], ["O", 0.6874, 0.9964, 0.9224], ["O", 0.3496, 0.1859, 0.6198], ["O", 0.2581, 0.483, 0.8161], ["O", 0.3523, 0.8784, 0.7728], ["Ge", 0.5918, 0.6747, 0.9398], ["O", 0.6599, 0.3507, 0.9648], ["O", 0.9695, 0.9973, 0.9651], ["O", 0.7363, 0.2325, 0.6701], ["O", 0.2751, 0.1043, 0.9028], ["O", 0.8736, 0.6734, 0.9636], ["O", 0.693, 0.6904, 0.7696], ["Ge", 0.8615, 0.6332, 0.8119], ["O", 0.2478, 0.3297, 0.7649], ["O", 0.1713, 0.8618, 0.9656], ["O", 0.8266, 0.158, 0.6195], ["O", 0.6439, 0.9455, 0.666], ["Ge", 0.7888, 0.1171, 0.6559], ["O", 0.7671, 0.8334, 0.8637], ["Ge", 0.3708, 0.8652, 0.8507], ["O", 0.8771, 0.5298, 0.67], ["Ge", 0.7341, 0.8301, 0.7929], ["O", 0.1659, 0.3498, 0.6174], ["O", 0.9764, 0.4709, 0.9669], ["O", 0.6925, 0.3517, 0.6192], ["Ge", 0.0342, 0.7396, 0.9428], ["O", 0.7337, 0.7082, 0.9165], ["Ge", 0.1619, 0.5004, 0.6321], ["Ge", 0.6837, 0.6753, 0.7322], ["O", 0.4827, 0.5626, 0.8588], ["O", 0.3562, 0.1831, 0.9643], ["O", 0.5578, 0.1779, 0.9185], ["Ge", 0.9335, 0.5993, 0.705], ["O", 0.4894, 0.4865, 0.6189], ["O", 0.1038, 0.1653, 0.8153], ["O", 0.1573, 0.345, 0.964], ["O", 0.1702, 0.8347, 0.6177], ["Al", 0.3892, 0.6578, 0.803], ["Ge", 0.3106, 0.9341, 0.6419], ["Ge", 0.1804, 0.9443, 0.7001], ["O", 0.4743, 0.3837, 0.9184], ["Al", 0.8322, 0.0086, 0.9437], ["O", 0.0375, 0.4208, 0.853], ["Ge", 0.7254, 0.3783, 0.6564], ["Ge", 0.1643, 0.9476, 0.8866], ["O", 0.9647, 0.4929, 0.7293], ["O", 0.578, 0.7611, 0.8168], ["O", 0.8876, 0.8277, 0.8098], ["O", 0.3468, 0.0173, 0.7174], ["O", 0.794, 0.6145, 0.7195], ["O", 0.7713, 0.9969, 0.7812], ["O", 0.93, 0.1056, 0.6707]]}, "structure_after_r2scan": {"lattice_angstrom": [[9.228, 5.328, 0.0], [-9.228, 5.328, 0.0], [0.0, 0.0, 46.919]], "sites_fractional": [["Si", 0.9991, 0.4994, 0.5826], ["Si", 0.164, 0.8325, 0.5828], ["Si", 0.9982, 0.9968, 0.584], ["Si", 0.1634, 0.3328, 0.5828], ["Si", 0.3349, 0.6661, 0.5835], ["Si", 0.3349, 0.1696, 0.5845], ["Si", 0.4978, 0.4958, 0.5844], ["Si", 0.6703, 0.8309, 0.5844], ["Si", 0.4928, 0.0002, 0.5855], ["Si", 0.6705, 0.3349, 0.5848], ["Si", 0.8329, 0.6661, 0.5838], ["Si", 0.8282, 0.1608, 0.5849], ["C", 0.1683, 0.6665, 0.5704], ["C", 0.3308, 0.0012, 0.5707], ["C", 0.1661, 0.1663, 0.5717], ["C", 0.333, 0.4994, 0.5704], ["C", 0.5015, 0.835, 0.5728], ["C", 0.5021, 0.3328, 0.571], ["C", 0.6638, 0.6628, 0.5707], ["C", 0.8327, 0.9987, 0.5705], ["C", 0.663, 0.1641, 0.5719], ["C", 0.834, 0.5007, 0.5707], ["C", 0.9986, 0.8318, 0.5698], ["C", 0.9949, 0.3294, 0.5705], ["Si", 0.167, 0.6665, 0.5301], ["Si", 0.3332, 0.0008, 0.5304], ["Si", 0.1664, 0.1662, 0.5307], ["Si", 0.3335, 0.5001, 0.5302], ["Si", 0.5005, 0.8338, 0.531], ["Si", 0.5006, 0.3332, 0.5306], ["Si", 0.666, 0.6657, 0.5305], ["Si", 0.8332, 0.9998, 0.5305], ["Si", 0.6656, 0.1659, 0.531], ["Si", 0.8333, 0.5002, 0.5304], ["Si", 0.9995, 0.833, 0.5301], ["Si", 0.9985, 0.332, 0.5303], ["C", 0.1667, 0.5, 0.5171], ["C", 0.3333, 0.8333, 0.5171], ["C", 0.1667, 1.0, 0.5171], ["C", 0.3333, 0.3333, 0.5171], ["C", 0.5, 0.6667, 0.5171], ["C", 0.5, 0.1667, 0.5171], ["C", 0.6667, 0.5, 0.5171], ["C", 0.8333, 0.8333, 0.5171], ["C", 0.6667, 1.0, 0.5171], ["C", 0.8333, 0.3333, 0.5171], ["C", 0.0, 0.6667, 0.5171], ["C", 0.0, 0.1667, 0.5171], ["Si", 0.1667, 0.5, 0.4767], ["Si", 0.3333, 0.8333, 0.4767], ["Si", 0.1667, 1.0, 0.4767], ["Si", 0.3333, 0.3333, 0.4767], ["Si", 0.5, 0.6667, 0.4767], ["Si", 0.5, 0.1667, 0.4767], ["Si", 0.6667, 0.5, 0.4767], ["Si", 0.8333, 0.8333, 0.4767], ["Si", 0.6667, 1.0, 0.4767], ["Si", 0.8333, 0.3333, 0.4767], ["Si", 0.0, 0.6667, 0.4767], ["Si", 0.0, 0.1667, 0.4767], ["C", 0.1667, 0.6667, 0.4633], ["C", 0.3333, 0.0, 0.4633], ["C", 0.1667, 0.1667, 0.4633], ["C", 0.3333, 0.5, 0.4633], ["C", 0.5, 0.8333, 0.4633], ["C", 0.5, 0.3333, 0.4633], ["C", 0.6667, 0.6667, 0.4633], ["C", 0.8333, 0.0, 0.4633], ["C", 0.6667, 0.1667, 0.4633], ["C", 0.8333, 0.5, 0.4633], ["C", 0.0, 0.8333, 0.4633], ["C", 0.0, 0.3333, 0.4633], ["Si", 0.1667, 0.6667, 0.4231], ["Si", 0.3333, 0.0, 0.4231], ["Si", 0.1667, 0.1667, 0.4231], ["Si", 0.3333, 0.5, 0.4231], ["Si", 0.5, 0.8333, 0.4231], ["Si", 0.5, 0.3333, 0.4231], ["Si", 0.6667, 0.6667, 0.4231], ["Si", 0.8333, 0.0, 0.4231], ["Si", 0.6667, 0.1667, 0.4231], ["Si", 0.8333, 0.5, 0.4231], ["Si", 0.0, 0.8333, 0.4231], ["Si", 0.0, 0.3333, 0.4231], ["C", 1.0, 0.5, 0.4098], ["C", 0.1667, 0.8333, 0.4098], ["C", 0.0, 0.0, 0.4098], ["C", 0.1667, 0.3333, 0.4098], ["C", 0.3333, 0.6667, 0.4098], ["C", 0.3333, 0.1667, 0.4098], ["C", 0.5, 0.5, 0.4098], ["C", 0.6667, 0.8333, 0.4098], ["C", 0.5, 1.0, 0.4098], ["C", 0.6667, 0.3333, 0.4098], ["C", 0.8333, 0.6667, 0.4098], ["C", 0.8333, 0.1667, 0.4098], ["Si", 1.0, 0.5, 0.3694], ["Si", 0.1667, 0.8333, 0.3694], ["Si", 0.0, 0.0, 0.3694], ["Si", 0.1667, 0.3333, 0.3694], ["Si", 0.3333, 0.6667, 0.3694], ["Si", 0.3333, 0.1667, 0.3694], ["Si", 0.5, 0.5, 0.3694], ["Si", 0.6667, 0.8333, 0.3694], ["Si", 0.5, 1.0, 0.3694], ["Si", 0.6667, 0.3333, 0.3694], ["Si", 0.8333, 0.6667, 0.3694], ["Si", 0.8333, 0.1667, 0.3694], ["C", 0.1667, 0.6667, 0.356], ["C", 0.3333, 0.0, 0.356], ["C", 0.1667, 0.1667, 0.356], ["C", 0.3333, 0.5, 0.356], ["C", 0.5, 0.8333, 0.356], ["C", 0.5, 0.3333, 0.356], ["C", 0.6667, 0.6667, 0.356], ["C", 0.8333, 0.0, 0.356], ["C", 0.6667, 0.1667, 0.356], ["C", 0.8333, 0.5, 0.356], ["C", 0.0, 0.8333, 0.356], ["C", 0.0, 0.3333, 0.356], ["H", 0.1667, 0.6667, 0.3332], ["H", 0.3333, 0.0, 0.3332], ["H", 0.1667, 0.1667, 0.3332], ["H", 0.3333, 0.5, 0.3332], ["H", 0.5, 0.8333, 0.3332], ["H", 0.5, 0.3333, 0.3332], ["H", 0.6667, 0.6667, 0.3332], ["H", 0.8333, 0.0, 0.3332], ["H", 0.6667, 0.1667, 0.3332], ["H", 0.8333, 0.5, 0.3332], ["H", 0.0, 0.8333, 0.3332], ["H", 0.0, 0.3333, 0.3332], ["Si", 0.9957, 0.4944, 0.0019], ["Si", 0.1686, 0.8388, 0.0004], ["Si", 0.9965, 0.0, 0.9988], ["Si", 0.1684, 0.3347, 0.9998], ["Si", 0.3305, 0.6666, 0.9978], ["Si", 0.337, 0.1686, 0.9994], ["Si", 0.5047, 0.5051, 0.0002], ["Si", 0.6683, 0.8313, 0.0005], ["Si", 0.5018, 1.0, 0.0004], ["Si", 0.6646, 0.3363, 0.9996], ["Si", 0.844, 0.6685, 0.9994], ["Si", 0.835, 0.167, 0.0012], ["C", 0.1648, 0.6666, 0.0124], ["C", 0.3361, 0.0018, 0.0135], ["C", 0.1674, 0.1666, 0.012], ["C", 0.335, 0.5023, 0.0124], ["C", 0.4997, 0.8307, 0.0126], ["C", 0.5, 0.3364, 0.0136], ["C", 0.6738, 0.6682, 0.013], ["C", 0.8308, 0.9996, 0.0138], ["C", 0.6687, 0.1697, 0.0128], ["C", 0.8324, 0.4993, 0.0138], ["C", 0.0021, 0.837, 0.0136], ["C", 0.0016, 0.3317, 0.0145], ["Si", 0.1666, 0.6667, 0.0532], ["Si", 0.3335, 0.0003, 0.0535], ["Si", 0.1668, 0.1664, 0.0529], ["Si", 0.3335, 0.5003, 0.0531], ["Si", 0.4996, 0.8323, 0.0532], ["Si", 0.4998, 0.3339, 0.0535], ["Si", 0.6685, 0.6669, 0.0534], ["Si", 0.8325, 0.9997, 0.0538], ["Si", 0.6671, 0.1674, 0.0534], ["Si", 0.8326, 0.4999, 0.0538], ["Si", 0.0001, 0.8341, 0.0535], ["Si", 0.0002, 0.3327, 0.0542], ["C", 0.1667, 0.5, 0.067], ["C", 0.3333, 0.8333, 0.067], ["C", 0.1667, 1.0, 0.067], ["C", 0.3333, 0.3333, 0.067], ["C", 0.5, 0.6667, 0.067], ["C", 0.5, 0.1667, 0.067], ["C", 0.6667, 0.5, 0.067], ["C", 0.8333, 0.8333, 0.067], ["C", 0.6667, 1.0, 0.067], ["C", 0.8333, 0.3333, 0.067], ["C", 0.0, 0.6667, 0.067], ["C", 0.0, 0.1667, 0.067], ["Si", 0.1667, 0.5, 0.1073], ["Si", 0.3333, 0.8333, 0.1073], ["Si", 0.1667, 1.0, 0.1073], ["Si", 0.3333, 0.3333, 0.1073], ["Si", 0.5, 0.6667, 0.1073], ["Si", 0.5, 0.1667, 0.1073], ["Si", 0.6667, 0.5, 0.1073], ["Si", 0.8333, 0.8333, 0.1073], ["Si", 0.6667, 1.0, 0.1073], ["Si", 0.8333, 0.3333, 0.1073], ["Si", 0.0, 0.6667, 0.1073], ["Si", 0.0, 0.1667, 0.1073], ["C", 0.1667, 0.6667, 0.1208], ["C", 0.3333, 0.0, 0.1208], ["C", 0.1667, 0.1667, 0.1208], ["C", 0.3333, 0.5, 0.1208], ["C", 0.5, 0.8333, 0.1208], ["C", 0.5, 0.3333, 0.1208], ["C", 0.6667, 0.6667, 0.1208], ["C", 0.8333, 0.0, 0.1208], ["C", 0.6667, 0.1667, 0.1208], ["C", 0.8333, 0.5, 0.1208], ["C", 0.0, 0.8333, 0.1208], ["C", 0.0, 0.3333, 0.1208], ["Si", 0.1667, 0.6667, 0.161], ["Si", 0.3333, 0.0, 0.161], ["Si", 0.1667, 0.1667, 0.161], ["Si", 0.3333, 0.5, 0.161], ["Si", 0.5, 0.8333, 0.161], ["Si", 0.5, 0.3333, 0.161], ["Si", 0.6667, 0.6667, 0.161], ["Si", 0.8333, 0.0, 0.161], ["Si", 0.6667, 0.1667, 0.161], ["Si", 0.8333, 0.5, 0.161], ["Si", 0.0, 0.8333, 0.161], ["Si", 0.0, 0.3333, 0.161], ["C", 1.0, 0.5, 0.1743], ["C", 0.1667, 0.8333, 0.1743], ["C", 0.0, 0.0, 0.1743], ["C", 0.1667, 0.3333, 0.1743], ["C", 0.3333, 0.6667, 0.1743], ["C", 0.3333, 0.1667, 0.1743], ["C", 0.5, 0.5, 0.1743], ["C", 0.6667, 0.8333, 0.1743], ["C", 0.5, 1.0, 0.1743], ["C", 0.6667, 0.3333, 0.1743], ["C", 0.8333, 0.6667, 0.1743], ["C", 0.8333, 0.1667, 0.1743], ["Si", 1.0, 0.5, 0.2147], ["Si", 0.1667, 0.8333, 0.2147], ["Si", 0.0, 0.0, 0.2147], ["Si", 0.1667, 0.3333, 0.2147], ["Si", 0.3333, 0.6667, 0.2147], ["Si", 0.3333, 0.1667, 0.2147], ["Si", 0.5, 0.5, 0.2147], ["Si", 0.6667, 0.8333, 0.2147], ["Si", 0.5, 1.0, 0.2147], ["Si", 0.6667, 0.3333, 0.2147], ["Si", 0.8333, 0.6667, 0.2147], ["Si", 0.8333, 0.1667, 0.2147], ["C", 0.1667, 0.6667, 0.2281], ["C", 0.3333, 0.0, 0.2281], ["C", 0.1667, 0.1667, 0.2281], ["C", 0.3333, 0.5, 0.2281], ["C", 0.5, 0.8333, 0.2281], ["C", 0.5, 0.3333, 0.2281], ["C", 0.6667, 0.6667, 0.2281], ["C", 0.8333, 0.0, 0.2281], ["C", 0.6667, 0.1667, 0.2281], ["C", 0.8333, 0.5, 0.2281], ["C", 0.0, 0.8333, 0.2281], ["C", 0.0, 0.3333, 0.2281], ["H", 0.1667, 0.6667, 0.2509], ["H", 0.3333, 0.0, 0.2509], ["H", 0.1667, 0.1667, 0.2509], ["H", 0.3333, 0.5, 0.2509], ["H", 0.5, 0.8333, 0.2509], ["H", 0.5, 0.3333, 0.2509], ["H", 0.6667, 0.6667, 0.2509], ["H", 0.8333, 0.0, 0.2509], ["H", 0.6667, 0.1667, 0.2509], ["H", 0.8333, 0.5, 0.2509], ["H", 0.0, 0.8333, 0.2509], ["H", 0.0, 0.3333, 0.2509], ["O", 0.9882, 0.3207, 0.9135], ["O", 0.0101, 0.5029, 0.6177], ["Ge", 0.3279, 0.9671, 0.7979], ["O", 0.0169, 0.914, 0.8631], ["O", 0.55, 0.3495, 0.6664], ["Ge", 0.2233, 0.2823, 0.8026], ["Ge", 0.1204, 0.395, 0.8856], ["O", 0.9164, 0.9984, 0.9115], ["O", 0.2271, 0.0026, 0.6655], ["O", 0.8723, 0.0867, 0.7251], ["Ge", 0.0803, 0.5058, 0.8249], ["O", 0.1455, 0.4855, 0.6687], ["O", 0.3704, 0.8662, 0.9162], ["O", 0.4338, 0.9761, 0.8273], ["Ge", 0.844, 0.8282, 0.6357], ["Ge", 0.7472, 0.0636, 0.7506], ["Al", 0.3346, 0.2554, 0.8919], ["Ge", 0.8936, 0.4133, 0.7653], ["O", 0.5051, 0.0014, 0.9665], ["O", 0.4442, 0.6246, 0.6743], ["O", 0.3274, 0.6537, 0.6203], ["O", 0.8552, 0.1697, 0.9647], ["O", 0.7147, 0.8122, 0.7182], ["O", 0.4948, 0.8251, 0.8663], ["O", 0.0342, 0.4469, 0.7889], ["O", 0.5725, 0.9877, 0.7356], ["Ge", 0.8525, 0.8337, 0.8966], ["O", 0.3839, 0.6078, 0.7686], ["Ge", 0.5023, 0.267, 0.9418], ["O", 0.4825, 0.4966, 0.7256], ["O", 0.1983, 0.29, 0.8809], ["O", 0.3176, 0.8091, 0.6641], ["Ge", 0.4515, 0.7688, 0.6563], ["O", 0.4108, 0.3465, 0.8078], ["Ge", 0.4153, 0.3326, 0.6432], ["O", 0.9873, 0.9818, 0.6187], ["O", 0.0026, 0.7955, 0.91], ["O", 0.4664, 0.9936, 0.6209], ["O", 0.6859, 0.8244, 0.6193], ["O", 0.4388, 0.2592, 0.8621], ["O", 0.2878, 0.3223, 0.6677], ["Ge", 0.4153, 0.9838, 0.747], ["O", 0.3266, 0.6644, 0.9632], ["Ge", 0.5354, 0.0045, 0.9298], ["Ge", 0.0023, 0.3392, 0.9497], ["Ge", 0.3312, 0.4573, 0.7476], ["O", 0.6876, 0.5141, 0.8331], ["O", 0.428, 0.1112, 0.7735], ["O", 0.4695, 0.6741, 0.9178], ["O", 0.044, 0.981, 0.7122], ["Ge", 0.3014, 0.6815, 0.9248], ["O", 0.8112, 0.5101, 0.7786], ["O", 0.521, 0.5226, 0.9653], ["O", 0.204, 0.8081, 0.8689], ["Ge", 0.2839, 0.4642, 0.6854], ["O", 0.68, 0.8271, 0.9645], ["O", 0.243, 0.5763, 0.8918], ["O", 0.108, 0.6328, 0.9275], ["Ge", 0.5029, 0.4046, 0.8404], ["O", 0.1597, 0.9192, 0.8099], ["O", 0.2678, 0.6768, 0.8253], ["O", 0.0771, 0.7341, 0.7015], ["O", 0.9861, 0.6078, 0.829], ["Ge", 0.8737, 0.9546, 0.7], ["O", 0.8348, 0.6752, 0.6186], ["Al", 0.034, 0.9507, 0.8259], ["Ge", 0.5651, 0.7138, 0.8594], ["O", 0.2168, 0.4417, 0.7192], ["O", 0.8502, 0.8128, 0.6716], ["O", 0.7767, 0.2267, 0.7657], ["O", 0.6849, 0.992, 0.923], ["O", 0.3446, 0.1776, 0.62], ["O", 0.2303, 0.441, 0.8166], ["O", 0.3168, 0.839, 0.7715], ["Ge", 0.5887, 0.6649, 0.9407], ["O", 0.6551, 0.3445, 0.9649], ["O", 0.968, 0.9951, 0.9653], ["O", 0.7045, 0.202, 0.6691], ["O", 0.2585, 0.0739, 0.9027], ["O", 0.8717, 0.6659, 0.9644], ["O", 0.6716, 0.6559, 0.7685], ["Ge", 0.8386, 0.5961, 0.8116], ["O", 0.2265, 0.2919, 0.765], ["O", 0.1679, 0.8515, 0.9656], ["O", 0.8191, 0.152, 0.6196], ["O", 0.6159, 0.9158, 0.6635], ["Ge", 0.7609, 0.0894, 0.6545], ["O", 0.7478, 0.7986, 0.8646], ["Ge", 0.35, 0.8281, 0.8503], ["O", 0.8677, 0.5012, 0.6707], ["Ge", 0.7104, 0.7932, 0.7922], ["O", 0.1639, 0.3476, 0.6178], ["O", 0.9694, 0.4638, 0.9673], ["O", 0.6871, 0.3461, 0.6191], ["Ge", 0.0307, 0.723, 0.9438], ["O", 0.7259, 0.684, 0.9176], ["Ge", 0.1522, 0.492, 0.6327], ["Ge", 0.6606, 0.6401, 0.7309], ["O", 0.4605, 0.5286, 0.8583], ["O", 0.3517, 0.1754, 0.965], ["O", 0.5492, 0.1667, 0.9189], ["Ge", 0.9157, 0.5721, 0.7056], ["O", 0.4848, 0.4818, 0.6194], ["O", 0.0796, 0.1255, 0.8153], ["O", 0.1549, 0.343, 0.9646], ["O", 0.1634, 0.8323, 0.6174], ["Al", 0.37, 0.6143, 0.8048], ["Ge", 0.3012, 0.9333, 0.6416], ["Ge", 0.159, 0.9228, 0.6996], ["O", 0.4563, 0.3625, 0.9185], ["Al", 0.8297, 0.0007, 0.9436], ["O", 0.0214, 0.3962, 0.8549], ["Ge", 0.7117, 0.3586, 0.6562], ["Ge", 0.15, 0.9165, 0.8865], ["O", 0.9501, 0.4686, 0.7301], ["O", 0.5591, 0.7232, 0.8169], ["O", 0.8635, 0.7897, 0.8097], ["O", 0.3239, 0.9947, 0.7175], ["O", 0.7619, 0.5666, 0.7188], ["O", 0.7494, 0.9626, 0.7813], ["O", 0.8999, 0.0777, 0.6705]]}, "definitions": "The barrier for holes is the channel's valence edge less the insulator's, and that for electrons is the insulator's conduction edge less the channel's. By our own rule, the glass's valence edge passes over one filled level for every 20 anions, which in oxides usually puts it 0.2 to 0.7 eV under the highest, and with nitrogen can put it further. Its conduction edge passes over up to as many empty levels that are spread over fewer than ten atoms.", "notes_on_the_results": {"known_limit": "Against 12 measured cases on GaN and SiC, ten of this method's conduction edges were within about 0.8 eV, as often high as low. MgO's was about 3 eV too low, and that of an oxide of Al and Ti 1.5 eV too high. So a change in the barrier for electrons between insulators was no better than predicting none. "}, "run_times": ["r²SCAN and HSE06 on the channel's crystal (8 atoms): 8 s on 16 vCPUs (Intel Xeon).", "melt, quench and vibrations of the glass with PET-MAD, 6 runs (115 atoms): 907 to 3,920 s each on 4 vCPUs (AMD EPYC, Intel Xeon).", "r²SCAN relaxation of the glass in the DFT code, 6 runs (115 atoms): 128 to 476 s each on 16 vCPUs (AMD EPYC, Intel Xeon).", "levels of the glass in the DFT code, once with HSE06 and twice with dielectric-dependent PBE0, 6 runs (115 atoms): 392 to 1,211 s each on 16 vCPUs (AMD EPYC).", "melt and quench of the insulator on the channel with PET-MAD, 10 runs (289 atoms): 684 to 1,157 s each on 16 vCPUs (AMD EPYC, Intel Xeon).", "r²SCAN relaxation of the stack in the DFT code, 10 runs (385 atoms): 258 to 454 s each on 16 vCPUs (AMD EPYC, Intel Xeon)."]}